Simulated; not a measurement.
{"formula": "YSF", "space_group": "Pnma", "property": "orbital make-up of the electronic states", "method": {"name": "r²SCAN, with Löwdin's projections of the states", "program": "our DFT code", "known_error": "In our tests on 61 crystals, our DFT code and VASP agreed within 0.05 eV on a centre and 1 point on a share nine times in ten, but another choice of orbitals often changes a share by 10 to 60% of itself, and typically moves a centre by 0.1 eV, or by 0.3 for an early metal's d and 0.7 for a metal's p."}, "notes": ["Our DFT code projects the states on free atoms' orbitals, made orthogonal by Löwdin's method, and our own script averages over energy, so counts and shares are approximate.", "A shell's centre is the mean energy of the middle 80% of its filled states, over all its element's atoms, and its marks are the means around their 10% and 90% points. Its count includes its share of the bonds, so a formally empty shell has one too.", "What a shell has below the lowest energy that is counted, as in the 2s bands of N, O and F, is left out, so its count can be short.", "Energies are from the valence-band top, and states are counted down to −12 eV. A shell may have gaps between its marks, so its centre is a mean and needn't be a level. Weight in a distant band can pull a mark far out, and the centre too.", "The shares of the highest filled and the lowest empty state are means over any states that are degenerate with them. Those within 0.3 eV can differ, since a flatter band nearby can outweigh that state.", "The rest of the states lies in shells that aren't named, such as most elements' outer s, or in no orbital, as between the atoms. Most metals' empty p shells aren't projected on, so their neighbours' counts and shares take in part of that weight.", "The d shell of Y is wide enough to take in part of the neighbours' states, so its weight in the filled states can be too high.", "The remaining notes are on the crystal's structure and ground state.", "The gap in r²SCAN is typically 20 to 30% too narrow, by our tests."], "caution": "The crystal's structure or ground state is in some doubt; see the notes after the results.", "values": {"filled_shells": {"Y 4d": {"electrons_per_atom": 1.4, "centre_eV": -3.48, "lower_mark_eV": -10.0, "upper_mark_eV": -0.8}, "S 3p": {"electrons_per_atom": 4.8, "centre_eV": -1.27, "lower_mark_eV": -2.5, "upper_mark_eV": -0.4}, "F 2p": {"electrons_per_atom": 5.6, "centre_eV": -5.25, "lower_mark_eV": -6.4, "upper_mark_eV": -4.5}}, "shares_within_0.3_eV_of_the_valence_band_top_percent": {"S 3p": 90, "Y 4d": 7, "F 2p": 1, "the rest": 2}, "shares_within_0.3_eV_of_the_conduction_band_bottom_percent": {"Y 4d": 84, "S 3p": 6, "F 2p": 3, "the rest": 7}, "shares_of_the_highest_filled_state_percent": {"S 3p": 89, "Y 4d": 9, "F 2p": 2, "the rest": 1}, "shares_of_the_lowest_empty_state_percent": {"Y 4d": 85, "S 3p": 8, "F 2p": 2, "the rest": 5}}, "structure": {"cell": {"a": 11.446, "b": 4.02, "c": 5.347}, "sites": [["Y", "4c", 0.1467, 0.25, 0.0271], ["S", "4c", 0.1803, 0.25, 0.5269], ["F", "4c", 0.446, 0.25, 0.5546]], "relaxed_in": "r²SCAN", "starting_structure": "a calculated one from the Open Quantum Materials Database"}, "ground_state": {"method": "r²SCAN", "program": "our DFT code", "energy_above_hull_meV_per_atom": 30, "magnetic_order": "none"}, "notes_on_the_results": {"notes": ["The remaining notes are on the crystal's structure and ground state.", "The crystal lies 30 meV per atom above another structure of this formula, one from the Materials Project in space group P4/nmm."]}, "run_times": {"this_property": ["Our DFT code, r²SCAN single point with density of states (12 atoms, 90 k-points, 770-point k-mesh for the density of states): 16 s on 16 vCPUs (AMD EPYC)."]}}